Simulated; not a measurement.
{"formula": "MnAuZn2", "space_group": "Fm-3m", "property": "magnetic moments under pressure", "method": {"name": "r²SCAN, from cells of slightly less and more volume with the shape and atoms relaxed, at 0 K", "program": "dft", "known_error": "In our tests of r²SCAN on three strongly magnetic metals, the net moment's fall with pressure was within 12% of the measured one in two of them, but three times too small in YFe₂, and in 29 crystals whose d ln m/d ln V was 1 or more, another meta-GGA found no magnetic order in half, and typically differed by a factor of two in the rest."}, "notes": ["The values leave out spin–orbit coupling.", "The remaining notes are on the crystal's structure and ground state.", "r²SCAN can give a metal moments that are too large, or that the real one lacks, and can choose the wrong order."], "caution": "Some of these results are doubtful; see the notes after them.", "structure": {"cell": {"a": 6.2}, "sites": [["Mn", "4a", 0, 0, 0], ["Au", "4b", 0.5, 0.5, 0.5], ["Zn", "8c", 0.25, 0.25, 0.25]], "relaxed_in": "r²SCAN", "starting_structure": "a calculated one from the Open Quantum Materials Database"}, "values": {"log_moment_slope_with_log_volume": 0.36, "hydrostatic_bulk_modulus_GPa": 120}, "ground_state": {"method": "r²SCAN", "program": "dft", "energy_above_hull_meV_per_atom": 36, "magnetic_order": "ferromagnetic"}, "notes_on_the_results": {"notes": ["With 2% less and more volume (steps of 0.02 in ln V), and the shape and atoms relaxed, in the same magnetic order, the pressure changes by +2.53 and −2.28 GPa, which is a bulk modulus of 120 GPa.", "The integral of the spin density's size, which is 1.15 μB per atom, changes by −0.73% when squeezed and by +0.70% when stretched, so d ln m/d ln V is 0.36. The net moment changes by −0.025 and +0.025 μB per formula unit.", "In this method a strain lowers the structure's energy, so it is mechanically unstable, and these results are for it with its symmetry kept."]}, "run_times": {"this_property": ["r²SCAN relaxation in a fixed cell, 3 runs (4 atoms, 15×15×15 k-mesh, spin-polarised, 1 step): 8 to 11 s each on 16 vCPUs (Intel Xeon), summing to 29 s."]}}